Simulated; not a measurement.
{"material": "amorphous Sb₂₇Ge₂₁As₁₄S₃₈", "nominal_atomic_percent": {"As": 14.0, "Ge": 21.0, "S": 38.0, "Sb": 27.0}, "how_its_cells_were_made": "A learned potential (a NEP) cooled 6 melts of about 100 atoms (starting temperature 1200 K) at 0.7 K/ps, under 0.3 GPa, and another, PET-MAD, annealed them. VASP, in r²SCAN+rVV10 without spin, then relaxed each glass's atoms and volume at 0 K. The melts were cooled under a load, which was chosen to bring six trial glasses near their measured densities. So fast a quench leaves more disorder than a real glass has, and the composition may really crystallise or unmix.", "cell": "Number 1 of 6. One cell's values scatter about the glass's.", "atoms_in_the_cell": {"As": 14, "Ge": 20, "S": 37, "Sb": 26}, "structure": {"method": "A learned potential's quench, last relaxed in r²SCAN+rVV10 by our DFT code.", "cubic_cell_side_angstrom": 13.734, "positions_angstrom": {"As": [[5.03, 8.7, 13.13], [6.8, 7.4, 10.03], [7.06, 9.7, 0.38], [11.54, 11.82, 9.08], [13.08, 13.44, 10.14], [7.32, 5.96, 11.94], [7.69, 0.8, 3.59], [6.84, 12.26, 3.67], [5.94, 9.44, 10.96], [0.77, 11.87, 11.39], [13.43, 5.32, 1.07], [9.08, 6.0, 8.29], [7.89, 7.67, 1.36], [9.05, 7.39, 12.88]], "Ge": [[5.23, 8.41, 5.48], [5.77, 3.7, 4.57], [11.88, 3.55, 12.66], [13.39, 2.05, 7.7], [5.89, 11.65, 1.38], [1.45, 13.57, 1.79], [8.32, 9.7, 11.91], [9.9, 8.47, 2.53], [7.82, 5.89, 4.51], [13.31, 9.49, 1.88], [6.07, 0.84, 12.68], [5.04, 2.9, 7.88], [0.57, 7.19, 2.44], [5.81, 12.73, 9.52], [0.29, 3.29, 2.26], [3.32, 9.11, 2.48], [1.64, 8.18, 5.49], [4.81, 13.4, 7.37], [11.73, 13.58, 12.18], [5.56, 1.85, 3.02]], "S": [[7.76, 3.89, 5.56], [7.7, 11.57, 9.09], [3.89, 0.55, 3.68], [11.24, 5.28, 11.22], [3.51, 7.07, 5.94], [2.82, 6.99, 2.06], [9.86, 3.2, 2.48], [0.48, 0.25, 3.93], [10.47, 1.71, 12.09], [2.26, 3.73, 3.27], [0.74, 9.19, 13.53], [11.23, 13.65, 2.32], [6.0, 5.5, 3.22], [6.48, 0.96, 10.5], [0.28, 6.65, 4.63], [7.09, 12.77, 13.5], [6.41, 4.46, 8.62], [4.18, 4.48, 11.25], [13.53, 3.35, 5.73], [11.26, 2.53, 8.41], [1.98, 9.93, 4.12], [2.75, 0.37, 7.83], [12.6, 6.0, 7.53], [10.11, 10.55, 3.37], [2.78, 8.47, 10.5], [7.14, 7.45, 6.05], [3.98, 1.11, 13.37], [0.91, 1.81, 0.69], [6.31, 1.31, 6.94], [7.02, 2.72, 13.46], [10.47, 9.04, 6.9], [4.05, 3.91, 6.07], [5.28, 10.17, 6.8], [11.47, 8.4, 0.94], [5.42, 9.08, 3.34], [0.57, 9.13, 7.22], [4.15, 12.07, 10.92]], "Sb": [[10.72, 5.19, 1.18], [11.2, 7.51, 8.83], [4.53, 11.97, 5.13], [10.8, 4.42, 6.87], [12.44, 9.77, 5.63], [3.25, 2.24, 9.73], [9.37, 13.44, 8.82], [12.49, 12.49, 6.67], [12.31, 1.94, 3.91], [4.78, 3.17, 0.8], [3.41, 10.75, 0.34], [12.86, 9.8, 11.7], [12.75, 12.55, 0.72], [9.85, 13.32, 5.93], [1.14, 4.14, 8.91], [8.57, 10.76, 5.29], [4.63, 6.03, 9.31], [10.41, 6.33, 3.99], [9.22, 1.12, 1.25], [2.17, 2.04, 5.08], [10.56, 11.22, 12.93], [2.07, 5.14, 12.58], [0.55, 2.94, 11.47], [0.9, 6.79, 10.49], [2.47, 10.83, 9.52], [9.06, 4.45, 10.44]]}}, "density": {"method": "The volume that VASP's r²SCAN+rVV10 gave after the learned potential's quench.", "known_error": "It was about 4% under the measured density in 32 chalcogenide glasses and films.", "g_per_cm3": 4.39}, "thermal_conductivity": {"method": "Calculated by the harmonic theory of Allen and Feldman, in r²SCAN+rVV10 without spin, by our plane-wave PAW DFT code. That relaxed the cell's atoms again at its volume, to 0.003 eV/Å, and found its force constants by perturbation theory, at 300 eV and Γ. They were interpolated to 4×4×4 wavevectors. The long-ranged forces of the Born charges are left out in this cell, where the filled and empty levels at that k-point, which may be a defect's, lie within 0.5 eV, and the levels there are smeared by 0.05 eV. A mode's diffusivity sums its couplings to the others by the heat flux, and we gave that sum's delta function a Gaussian's standard deviation of 0.5 meV, which is four spacings of the lower half of the modes. The modes have Bose–Einstein statistics, and the structure is frozen at every temperature. Anharmonicity, the long free paths of sound waves, any electrons' heat and a film's interfaces are left out.", "known_error": "It usually reads low, and it failed its check on changes. For about 35 chalcogenide glasses and films at room temperature, it gave a median of about 0.75 of the measured value, and 0.6 to 1.15 for eight in ten. Most bulk selenides read about 0.7, as did Ge₂Sb₂Te₅, the best-measured film, while one laboratory's films and two Te-rich glasses mostly read high. It followed the changes among bulk Ge–Ga–Se glasses, but among like tellurides it did worse than assuming none. Other temperatures are unchecked, and many such glasses soften or crystallise below 600 K.", "at_300_k_w_per_m_k": 0.184, "along_x_y_and_z_at_300_k_w_per_m_k": [0.2, 0.178, 0.175], "by_temperature_w_per_m_k": {"100 K": 0.162, "150 K": 0.175, "200 K": 0.18, "250 K": 0.183, "300 K": 0.184, "400 K": 0.186, "500 K": 0.187, "600 K": 0.187}}, "run_times": ["r²SCAN+rVV10 relaxation, perturbation theory and Allen–Feldman sums in our DFT code (97 atoms): 742 s on 16 vCPUs (AMD EPYC)."]}